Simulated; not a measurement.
{"formula": "K3Pb2USe6", "space_group": "C2/m", "property": "altermagnetism and spin splitting", "method": {"name": "r²SCAN+rVV10", "program": "dft", "known_error": "Its classing of a given order agreed with a second analysis for all 137 antiferromagnets in our tests, so it is as sure as the calculated order and structure."}, "notes": ["The values leave out spin–orbit coupling.", "The remaining notes are on the crystal's structure and ground state.", "A partly filled 5f shell has several states in r²SCAN, and a calculation can end in one that is up to 0.1 eV per atom above the lowest, with another gap and another ranking of the magnetic orders.", "The moments on uranium are the spins alone, without the orbital moment, which opposes the spin and is usually as large or larger. The real moments on uranium, and their order, may be quite different, or they may vanish.", "r²SCAN puts the filled 5f levels of uranium too high and the empty ones too low, so the real gap may be much wider than r²SCAN's.", "With spin–orbit coupling a gap in r²SCAN+rVV10 is usually too narrow, so it needn't be nearer the real one than the gap without.", "r²SCAN+rVV10 can choose the wrong magnetic order, or give one to a crystal that really has none."], "caution": "The crystal's structure or ground state is in some doubt; see the notes after the results.", "structure": {"cell": {"a": 7.536, "b": 13.025, "c": 7.842, "beta": 108.66}, "sites": [["K", "2a", 0, 0, 0], ["K", "4g", 0, 0.3238, 0], ["Pb", "4h", 0, 0.165, 0.5], ["U", "2d", 0, 0.5, 0.5], ["Se", "4i", 0.2688, 0, 0.7139], ["Se", "8j", 0.2226, 0.3475, 0.7114]], "relaxed_in": "r²SCAN+rVV10", "starting_structure": "a calculated one from the Alexandria database"}, "values": {"is_altermagnet": false, "largest_spin_moment_within_a_sphere_μB": 1.35}, "ground_state": {"method": "r²SCAN+rVV10", "program": "dft", "energy_above_hull_meV_per_atom": 0, "magnetic_order": "antiferromagnetic"}, "notes_on_the_results": {"notes": ["In the calculated order, spins are opposed in 2/3 of the U–U pairs at 7.53 Å and in all at 7.84 Å. The real crystal's pattern can be another.", "It isn't an altermagnet, since a translation takes one spin's atoms to the other's, which makes the two spins' bands the same at every k-point. None of the orders that were searched is one.", "The remaining notes are on the crystal's structure and ground state.", "The spins lie 7.5 Å or more apart and hardly couple, so they would be paramagnetic at all but the lowest temperatures.", "The ground state's band edges weren't searched for again with spin–orbit coupling, so its gap with that may be too wide."]}}